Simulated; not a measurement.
{"formula": "Mg3NiRh2Sn3", "space_group": "P-62m", "property": "plasma frequency and Fermi velocity", "method": {"name": "r²SCAN", "program": "The DFT code and BoltzTraP2 26.3.1", "known_error": "In our tests on 28 metals, its plasma frequencies missed the measured ones by 13% in the median and were mostly too high, most of all in the magnets Fe and FeSn, at 1.7 and 2.6 times the measured."}, "notes": ["BoltzTraP2 interpolated the bands from 315 irreducible k-points. The sums over the Fermi surface are at 300 K, without spin–orbit coupling. The plasma frequency is Drude's, unscreened. All electrons are taken to have one mean free path λ, which isn't calculated. Correlations that make electrons heavier are left out."], "structure": {"cell": {"a": 7.422, "c": 3.311}, "sites": [["Mg", "3f", 0.3895, 0, 0], ["Ni", "1a", 0, 0, 0], ["Rh", "2d", "1/3", "2/3", 0.5], ["Sn", "3g", 0.7249, 0, 0.5]], "relaxed_in": "r²SCAN", "starting_structure": "a calculated one from the Alexandria database"}, "values": {"plasma_frequency_eV": 4.38, "rms_fermi_velocity_1e5_m_per_s": 5.99, "resistivity_times_mean_free_path_1e-16_ohm_m2": 16.9, "lowest_plasma_frequency_eV": 4.27, "highest_plasma_frequency_eV": 4.43, "resistivity_times_mean_free_path_along_best_axis_1e-16_ohm_m2": 16.1, "resistivity_times_mean_free_path_along_worst_axis_1e-16_ohm_m2": 17.3}, "ground_state": {"method": "r²SCAN", "program": "dft", "energy_above_hull_meV_per_atom": 46, "magnetic_order": "none"}, "notes_on_the_results": {"notes": ["The plasma frequency is 4.43 eV in the ab plane and 4.27 along c, with a root mean square of 4.38. On their own k-mesh, these sums have 0.36 states per eV and atom at the Fermi level.", "The resistivity times λ is 17.3 × 10⁻¹⁶ Ω m² in the ab plane and 16.1 along c, with a harmonic mean of 16.9."]}, "run_times": {"this_property": ["r²SCAN single point with band energies, 2 runs (9 atoms, 324 k-points): 27 s (bands at 64 k-points) and 38 s (bands at 132 k-points) on 4 vCPUs (AMD EPYC).", "r²SCAN single point with band energies, 3 runs (9 atoms, 324 k-points): from 19 s to 23 s (both of those: bands at 320 k-points) on 16 vCPUs (AMD EPYC), summing to 61 s.", "BoltzTraP2, band interpolation and Boltzmann transport, 3 runs (9 atoms, 6 bands): from 10 s (64 irreducible k-points) to 11 s (315 irreducible k-points) on 4 vCPUs (AMD EPYC), summing to 31 s.", "Together these used 23 vCPU-minutes."]}}